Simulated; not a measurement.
{"formula": "PbAcAgS3", "space_group": "P2_1/m", "property": "electric field gradients and quadrupole couplings", "method": {"name": "r²SCAN+rVV10", "program": "dft", "known_error": "In our tests on 74 crystals, 83 quadrupole couplings of various elements lay typically 10% from the measured ones, and within 25% four times in five, though small ones can be far off."}, "notes": ["The gradients are for atoms at rest. Vzz is the tensor's principal value of largest size. A coupling is the size of eQVzz/h, for the isotope's tabulated quadrupole moment Q (Stone, IAEA, INDC(NDS)-0833, 2021). A site's number counts its element's sites in the structure's order.", "Spin–orbit coupling is left out, which can move the gradients at and beside Pb. In our tests it moved some heavy elements' by next to nothing, and Bi's in Bi₂Se₃ by over half.", "We haven't compared a gradient at Pb and Ac with measurement, so the known error doesn't cover it.", "The remaining notes are on the crystal's structure and ground state.", "r²SCAN+rVV10 puts Cu's and Ag's filled d levels too high, so such a compound's gap is typically 0.6 to 1.1 eV too narrow, and can close.", "With spin–orbit coupling a gap in r²SCAN+rVV10 is usually too narrow, so it needn't be nearer the real one than the gap without."], "caution": "Some of these results are doubtful; see the notes after them.", "values": {"sites": {"Ag": {"Vzz_1e21_V_per_m2": 3.88, "asymmetry": 0.56}, "Pb": {"Vzz_1e21_V_per_m2": -12.3, "asymmetry": 0.07}, "Ac": {"Vzz_1e21_V_per_m2": -12.5, "asymmetry": 0.9}, "S1": {"Vzz_1e21_V_per_m2": 3.72, "asymmetry": 0.06, "Vzz_axis": "at 28° to its shortest bond (to Ag)", "isotope": "33S", "quadrupole_coupling_size_MHz": 6.25, "highest_NQR_line_MHz": 3.12}, "S2": {"Vzz_1e21_V_per_m2": -0.84, "asymmetry": 0.77, "Vzz_axis": "towards a neighbouring Pb", "isotope": "33S", "quadrupole_coupling_size_MHz": 1.42, "highest_NQR_line_MHz": 0.774}, "S3": {"Vzz_1e21_V_per_m2": -4.04, "asymmetry": 0.7, "Vzz_axis": "at 82° to its shortest bond (to Ag)", "isotope": "33S", "quadrupole_coupling_size_MHz": 6.79, "highest_NQR_line_MHz": 3.66}}}, "structure": {"cell": {"a": 8.605, "b": 4.104, "c": 9.026, "beta": 102.29}, "sites": [["Ag", "2e", 0.0974, 0.25, 0.0868], ["Pb", "2e", 0.6583, 0.25, 0.6664], ["Ac", "2e", 0.1768, 0.25, 0.7231], ["S", "2e", 0.0918, 0.25, 0.3721], ["S", "2e", 0.5888, 0.25, 0.3463], ["S", "2e", 0.7735, 0.25, 0.0198]], "relaxed_in": "r²SCAN+rVV10", "starting_structure": "a calculated one from the Alexandria database"}, "ground_state": {"method": "r²SCAN+rVV10", "program": "dft", "energy_above_hull_meV_per_atom": 66, "magnetic_order": "none"}, "notes_on_the_results": {"notes": ["By Löwdin's projections, S1's p orbital along the axis of Vzz holds 1.54 electrons, and the two across it 1.59 each on average; S2's p orbital along the axis of Vzz holds 1.57 electrons, and the two across it 1.55 each on average; S3's p orbital along the axis of Vzz holds 1.61 electrons, and the two across it 1.58 each on average. These counts move charge from anions to cations, so they compare only between sites with like neighbours, and to about 0.03 electron. In our tests an imbalance of under 0.2 electron followed the gradient poorly.", "Where the asymmetry is near 1, Vzz's sign and axis say little."]}, "run_times": {"this_property": ["r²SCAN+rVV10 single point with electric field gradients (12 atoms, 140 k-points): 20 s on 16 vCPUs (Intel Xeon).", "r²SCAN+rVV10 single point (12 atoms, 140 k-points): 33 s on 16 vCPUs (Intel Xeon).", "Together these used 14 vCPU-minutes."]}}